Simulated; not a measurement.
{"material": "A free film of polar orthorhombic (Pca2₁) HfO2 with (011) faces, 8 layers of cations thick, at its crystal's own lattice, with 1 × (NH2⁻ added on the polarisation's positive face and H⁺ added on its negative one) in the cell", "series": ["A free film of polar orthorhombic (Pca2₁) HfO2 with (011) faces, 8 layers of cations thick, at its crystal's own lattice. What changes is what cancels the polarisation's bound charge.", "A free film of a compound in the phase polar orthorhombic (Pca2₁) with (011) faces, 8 layers of cations thick, at its crystal's own lattice, with 1 × (NH2⁻ added on the polarisation's positive face and H⁺ added on its negative one) in the cell. What changes is the compound."], "method": "Plane-wave PAW DFT in VASP 6.6.1, with static nuclei and a 600 eV cutoff, on a neutral periodic film of Hf16O32H3N with 14 Å of vacuum and a dipole correction. It was cut from the crystal's r²SCAN+rVV10 structure (indexed on a cell of 5.225, 5.015 and 5.038 Å at 90.0°, 90.0° and 90.0°), with a face of 5.225 × 7.108 Å at 90.0°. Energies are on a 2×1 k-mesh that is shifted off Γ. Levels are on a 2×2 one with Γ, which can miss a band's edge, and so are HSE06's energies, as differences from r²SCAN+rVV10's. One-shot HSE06 is HSE06's energy and levels on r²SCAN+rVV10's orbitals, without self-consistency. There is no vibrational energy, substrate or electrode. The learned potential PET-MAD, with an electrostatic term of ours, relaxed 822 arrangements of a face on 1 cut of the crystal, with the inside held, and then 24 whole films. With its steps, r²SCAN+rVV10 relaxed 2 structures, and this is the lowest that keeps the phase. The others ended +0.21 eV from it. No larger cell was searched, and no other phase unless the film fell into it. Every atom was free, with no symmetry. The other functionals' values are single points on that structure and on its crystal's. By our own marks, a film keeps its phase if at most a twentieth of its middle layers' bonds break, as few are new, and as vectors they lie within 0.35 Å of the crystal's on average. A bond that moves by over 1.2 Å counts as broken.", "known_errors": ["We have no measured energy for this sort of ending.", "The crystals' ionisation energies in HSE06, one-shot or self-consistent, against 9 from photoemission on oxides and GaN: 7% off on average (our mark is 10%), and 3 are too large in size; the changes between them are 71% off (mark 50%), and 24 of 27 go the right way. This missed our marks.", "A search with twice the effort, from another seed, found a lower form, by over 0.02 J/m², in 3 of 34 films with an ending or moved ions that keep their phase. The largest gain was 0.09 J/m², or 8% of their mean surface energy.", "The records give the forms so found, but a film with no such start may have missed as much.", "With hydrogen on the faces, the levels depend on which of several nearly tied arrangements is lowest. In 33 of our first 94 watered films with several forms, those within 0.1 eV of each other differed by over 0.5 eV in the vacuum's step, and by up to 1.9 eV, or 30% of an ionisation energy.", "In PBEsol, Quantum ESPRESSO's energies for each area differ from VASP's by 1.1% on average, in 82 of our bare films.", "On average over the 348 of our bare HfO2 films that had both, one-shot HSE06 differs from self-consistent HSE06 by 0.3% in the energy for each area, +0.05 eV (+0.6%) in the ionisation energy and +0.13 eV (+2.5%) in the gap.", "Another code, our DFT code, with its own PAW files, puts the polar, antipolar and tetragonal crystals' r²SCAN+rVV10 energies over the monoclinic's within 2.1 meV per cation of VASP's, and within 3.5%."], "doubts": ["Some of these results are doubtful; see the notes after them."], "thickness_at_the_crystal's_density_nm": 1.42, "r²SCAN+rVV10_phase": "Of the 81 bonds that its middle has as cut, it has broken 0, and it has made 1 new. As vectors they lie 0.11 Å from the crystal's. The coordination there is 6.8. So it keeps its phase.", "energies": {"about": "The film's energy over that of its crystal and the gases, for the area of its two faces, so it's their mean. The cell takes up 1 NH3, as free molecules at 0 K.", "surface_energy_J_per_m2": {"r²SCAN+rVV10": 1.61, "r²SCAN": 1.384, "PBEsol": 1.28, "LDA": 1.44, "one-shot HSE06": 1.268, "HSE06": 1.263, "spread_as_percent_of_the_main_value": 22}, "the_compound's_usual_phase": "monoclinic (P2₁/c)", "the_film's_energy_over_that_phase's_crystal_and_the_gases_meV_per_cation": {"r²SCAN+rVV10": 511.3, "r²SCAN": 462.7, "PBEsol": 431.0, "LDA": 465.9, "one-shot HSE06": 439.4, "HSE06": 438.4}, "its_own_crystal's_part_of_that_meV_per_cation": {"r²SCAN+rVV10": 44.8, "r²SCAN": 61.7, "PBEsol": 60.0, "LDA": 48.6, "one-shot HSE06": 71.9, "HSE06": 72.4}, "energy_of_the_change_from_the_bare_film_eV": {"for": "each pair of charges", "r²SCAN+rVV10": -2.531, "r²SCAN": -2.336, "PBEsol": -2.191, "LDA": -2.501, "one-shot HSE06": -2.143, "HSE06": -2.133, "methods_agree_on_the_sign": "yes"}}, "r²SCAN+rVV10_stress": {"about": "The film's stress beyond its crystal's, as the mean of its two faces. It's positive where a face would shrink, and x is along the cell's first axis.", "surface_stress_N_per_m": {"xx": -0.29, "yy": 4.16, "xy": 0.08}}, "r²SCAN+rVV10_polarisation": {"the_crystal's_bound_charge_by_formal_charges": "0.91 e on each face of the cell (39 μC/cm²), positive on the bottom", "opposite_charge_of_the_moved_ions_e": 1, "cations'_mean_shift_against_the_anions_along_x_y_and_the_normal_A": {"in_the_crystal": [0.0, 0.204, -0.203], "in_the_film's_middle": [0.005, 0.218, -0.213]}, "about_that_shift": "The film's is the crystal's, plus the mean change in each middle cation's offset from the centre of the 8 anions that are its nearest in the unstrained crystal.", "that_shift_in_the_middle_along_the_crystal's_as_percent_of_it": 106}, "levels_eV": {"the_top's_vacuum_over_the_bottom's": {"r²SCAN+rVV10": -0.96, "r²SCAN": -0.98, "PBEsol": -0.83, "LDA": -0.75, "HSE06": -1.12}, "about_the_edges": "Against the vacuum beside each face. The film's own edges are its last filled and first empty levels, wherever in the film they lie. The crystal's edges are those of the bulk, placed by the mean potential at the middle layers' cations, so they leave out surface states and confinement.", "the_film's_own_edges": {"r²SCAN+rVV10": {"top": {"ionisation_energy": 4.87, "electron_affinity": 1.57}, "bottom": {"ionisation_energy": 5.83, "electron_affinity": 2.53}, "gap": 3.3}, "one-shot HSE06": {"top": {"ionisation_energy": 5.54, "electron_affinity": 1.23}, "bottom": {"ionisation_energy": 6.5, "electron_affinity": 2.2}, "gap": 4.3}, "HSE06": {"top": {"ionisation_energy": 5.38, "electron_affinity": 1.31}, "bottom": {"ionisation_energy": 6.5, "electron_affinity": 2.43}, "gap": 4.07}}, "the_crystal's_edges": {"r²SCAN+rVV10": {"top": {"ionisation_energy": 6.19, "electron_affinity": 1.18}, "bottom": {"ionisation_energy": 7.16, "electron_affinity": 2.15}, "gap": 5.01}, "one-shot HSE06": {"top": {"ionisation_energy": 6.95, "electron_affinity": 0.68}, "bottom": {"ionisation_energy": 7.91, "electron_affinity": 1.64}, "gap": 6.27}, "HSE06": {"top": {"ionisation_energy": 6.85, "electron_affinity": 0.67}, "bottom": {"ionisation_energy": 7.97, "electron_affinity": 1.79}, "gap": 6.18}}, "change_in_the_crystal's_ionisation_energy_from_the_bare_film_as_the_faces'_mean": {"r²SCAN+rVV10": 0.32, "one-shot HSE06": 0.32, "HSE06": 0.36, "methods_agree_on_the_sign": "yes"}}, "r²SCAN+rVV10_structure": {"about": "Coordinations are Hoppe's effective ones, with their weighted bond lengths. An anion's charge is Bader's, with its hydrogens'. A face's anions are those down to 1.2 Å under its outer layer of cations.", "space_group_within_0.05_A": "P1", "its_cut_leaves_two_like_faces": false, "the_crystal": {"coordination": 6.8, "bond_A": 2.131, "bader_charge_e": 2.66, "anions": ["4 O on 3 cations at 2.10 Å, -1.32 e", "4 O on 4 cations at 2.17 Å, -1.34 e"]}, "layers_of_cations_from_the_top": {"coordination": [5.3, 6.9, 6.7, 6.8, 6.7, 6.8, 6.5, 5.6], "bond_A": [2.08, 2.137, 2.129, 2.131, 2.131, 2.134, 2.128, 2.088], "bader_charge_e": [2.61, 2.67, 2.66, 2.66, 2.66, 2.66, 2.64, 2.58]}, "spacings_between_them_A": [1.603, 1.861, 1.737, 1.821, 1.72, 1.973, 1.375], "their_changes_from_the_crystal's_percent": [-9.8, 4.7, -2.3, 2.5, -3.2, 11.0, -22.7], "each_face's_anions_and_any_foreign_ones_inside": {"top": ["1 O on 2 cations at 2.05 Å, -1.31 e", "3 O on 3 cations at 2.11 Å, -1.31 e", "1 OH on 2 cations at 2.19 Å, -0.71 e"], "bottom": ["1 NH2 on 1 cation at 2.03 Å, -0.58 e", "1 O on 2 cations at 1.97 Å, -1.25 e", "3 O on 3 cations at 2.09 Å, -1.30 e"]}, "cell_A": [[5.225, 0.0, 0.0], [0.0, 7.108, 0.0], [0.0, 0.0, 29.8]], "fractional_positions": {"H": "0.0083 0.9088 0.7658; 0.0574 0.8219 0.2433; 0.8954 0.0165 0.2342", "O": "0.4006 0.9760 0.7635; 0.2694 0.5015 0.7474; 0.8771 0.8795 0.7440; 0.7356 0.4573 0.7379; 0.1264 0.2129 0.7022; 0.2312 0.7550 0.6864; 0.6313 0.1419 0.6843; 0.7275 0.7191 0.6765; 0.3596 0.4657 0.6446; 0.8622 0.3986 0.6281; 0.2612 0.0067 0.6265; 0.7599 0.9648 0.6156; 0.1254 0.7181 0.5843; 0.2325 0.2587 0.5668; 0.6273 0.6439 0.5664; 0.7346 0.2189 0.5573; 0.3727 0.9657 0.5263; 0.2663 0.5123 0.5072; 0.8729 0.8937 0.5060; 0.7592 0.4697 0.4981; 0.1269 0.2181 0.4674; 0.6175 0.1327 0.4477; 0.2420 0.7645 0.4459; 0.7406 0.7182 0.4360; 0.8554 0.3719 0.3975; 0.3146 0.4736 0.3955; 0.2524 0.0222 0.3856; 0.7513 0.9730 0.3740; 0.6765 0.6129 0.3375; 0.1710 0.7389 0.3347; 0.2607 0.2583 0.3217; 0.7749 0.2440 0.3185", "Hf": "0.4533 0.2368 0.7377; 0.5153 0.7215 0.7356; 0.0157 0.4940 0.6892; 0.9644 0.9740 0.6765; 0.4603 0.7407 0.6223; 0.5279 0.2323 0.6185; 0.0301 0.9969 0.5630; 0.9631 0.4786 0.5613; 0.4672 0.2422 0.5036; 0.5347 0.7345 0.4983; 0.0336 0.5056 0.4488; 0.9615 0.9891 0.4378; 0.4688 0.7525 0.3809; 0.5294 0.2345 0.3732; 0.0072 0.4745 0.3394; 0.0268 0.0230 0.3226", "N": "0.9845 0.9385 0.2579"}}, "notes_on_the_results": {"doubts": ["The bare film that its change counts from is only metastable, 0.36 J/m² over one that has left the phase, in r²SCAN+rVV10."]}, "run_times": ["a crystal's r²SCAN+rVV10 relaxation in VASP, with steps from PET-MAD (12 atoms): 430 s on 8 vCPUs (AMD EPYC).", "a search of the faces with the learned potential PET-MAD, 5 runs (48 to 52 atoms): 299 to 581 s each on 16 vCPUs (AMD EPYC, Intel Xeon).", "a film's r²SCAN+rVV10 relaxation in VASP, with steps from PET-MAD, 9 runs (48 to 52 atoms): 520 to 2,194 s each on 16 vCPUs (AMD EPYC, Intel Xeon).", "relaxations with the learned potential PET-MAD, 2 runs (48 to 52 atoms): 30 to 75 s each on 8 vCPUs (AMD EPYC).", "a film's single points in VASP, in r²SCAN+rVV10, r²SCAN, PBEsol and the LDA, with Bader's charges by critic2, 2 runs (48 to 52 atoms): 600 to 635 s each on 16 vCPUs (AMD EPYC, Intel Xeon).", "a film's one-shot HSE06 single point in VASP, after one in r²SCAN+rVV10, 2 runs (48 to 52 atoms): 608 to 655 s each on 16 vCPUs (AMD EPYC, Intel Xeon).", "a film's HSE06 single point in VASP, after one in r²SCAN+rVV10, 2 runs (48 to 52 atoms): 4,529 to 4,595 s each on 32 vCPUs (AMD EPYC).", "a crystal's single points in VASP, in r²SCAN+rVV10, r²SCAN, PBEsol and the LDA, with Bader's charges by critic2, 2 runs (12 atoms): 138 to 257 s each on 8 vCPUs (AMD EPYC, Intel Xeon).", "a crystal's one-shot HSE06 single point in VASP, after one in r²SCAN+rVV10, 3 runs (12 atoms): 124 to 135 s each on 8 vCPUs (AMD EPYC, Intel Xeon).", "a crystal's HSE06 single point in VASP, after one in r²SCAN+rVV10, 3 runs (12 atoms): 583 to 711 s each on 32 vCPUs (AMD EPYC).", "a crystal's r²SCAN+rVV10 relaxation in VASP, with steps from PET-MAD (12 atoms): 473 s on 16 vCPUs (AMD EPYC).", "a crystal's single points in VASP, in r²SCAN+rVV10, r²SCAN, PBEsol and the LDA, with Bader's charges by critic2 (12 atoms): 176 s on 16 vCPUs (AMD EPYC).", "a molecule's r²SCAN+rVV10 relaxation in VASP, and its single points in the other functionals (4 atoms): 344 s on 16 vCPUs (Intel Xeon)."]}